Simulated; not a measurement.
{"formula": "Pd5PbSb", "space_group": "P4/mmm", "property": "orbital make-up of the electronic states", "method": {"name": "r²SCAN, with Löwdin's projections of the states", "program": "our DFT code", "known_error": "In our tests on 61 crystals, our DFT code and VASP agreed within 0.05 eV on a centre and 1 point on a share nine times in ten, but another choice of orbitals often changes a share by 10 to 60% of itself, and typically moves a centre by 0.1 eV, or by 0.3 for an early metal's d and 0.7 for a metal's p."}, "notes": ["Our DFT code projects the states on free atoms' orbitals, made orthogonal by Löwdin's method, and our own script averages over energy, so counts and shares are approximate.", "A shell's centre is the mean energy of the middle 80% of its filled states, over all its element's atoms, and its marks are the means around their 10% and 90% points. Its count includes its share of the bonds, so a formally empty shell has one too.", "Energies are from the Fermi level, and states are counted down to −12 eV, or −17 for Pb 6s, Pb 6p, Sb 5s and Sb 5p. A shell may have gaps between its marks, so its centre is a mean and needn't be a level. Weight in a distant band can pull a mark far out, and the centre too.", "Densities of states are of both spins, and are converged to about 5%, except beside narrow peaks and in dips. Those at the Fermi level are averaged over about 0.1 eV, so beside a steep edge they take in its tail.", "The rest of the states lies in shells that aren't named, such as most elements' outer s, or in no orbital, as between the atoms. Most metals' empty p shells aren't projected on, so their neighbours' counts and shares take in part of that weight.", "These states are calculated without spin–orbit coupling, which would split Pb 6p and Sb 5p."], "values": {"filled_shells": {"Pd 4d": {"electrons_per_atom": 9.4, "centre_eV": -3.2, "lower_mark_eV": -5.0, "upper_mark_eV": -1.7}, "Pb 6s": {"electrons_per_atom": 1.6, "centre_eV": -9.22, "lower_mark_eV": -10.5, "upper_mark_eV": -2.0}, "Pb 6p": {"electrons_per_atom": 2.5, "centre_eV": -4.05, "lower_mark_eV": -5.9, "upper_mark_eV": -0.8}, "Sb 5s": {"electrons_per_atom": 1.5, "centre_eV": -10.69, "lower_mark_eV": -11.5, "upper_mark_eV": -4.7}, "Sb 5p": {"electrons_per_atom": 3.3, "centre_eV": -4.47, "lower_mark_eV": -6.2, "upper_mark_eV": -1.2}}, "states_at_the_fermi_level_per_eV_per_atom": 0.39, "mean_states_per_eV_per_atom_in_ranges_from_the_fermi_level": {"−1.5 to 0 eV": 0.4, "−0.3 to 0 eV": 0.3, "0 to 0.3 eV": 0.57, "0 to 1.5 eV": 0.44}, "shares_at_the_fermi_level_percent": {"Pd 4d": 49, "Pb 6p": 21, "Sb 5p": 12, "Sb 5s": 4, "Pb 6s": 2, "the rest": 13}, "states_at_the_fermi_level_per_eV_per_atom_of_its_element": {"Pd 4d": 0.27, "Pb 6s": 0.043, "Pb 6p": 0.58, "Sb 5s": 0.1, "Sb 5p": 0.32}}, "structure": {"cell": {"a": 4.084, "c": 7.495}, "sites": [["Pd", "1a", 0, 0, 0], ["Pd", "4i", 0, 0.5, 0.2752], ["Pb", "1c", 0.5, 0.5, 0], ["Sb", "1b", 0, 0, 0.5]], "relaxed_in": "r²SCAN", "starting_structure": "a calculated one from the Alexandria database"}, "ground_state": {"method": "r²SCAN", "program": "our DFT code", "energy_above_hull_meV_per_atom": 22, "magnetic_order": "none"}, "notes_on_the_results": {"notes": ["Within 1.5 eV of the Fermi level the density of states, per eV and atom and averaged over about 0.1 eV, is highest (1.36) at the lower end of that range. Within 1.5 eV of the Fermi level it is lowest (0.16) at −0.80 eV."]}, "run_times": {"this_property": ["Our DFT code, r²SCAN single point with density of states (7 atoms, 405 k-points, 2,304-point k-mesh for the density of states): 46 s on 4 vCPUs (Intel Xeon)."]}}